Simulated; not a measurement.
{"formula": "Cs2LiV3F12", "space_group": "R-3", "property": "magnetic ground state among collinear orders", "method": {"name": "r²SCAN+U (U = 1 eV on V)", "program": "dft", "known_error": "On oxides and halides with a U in our tests, it told rightly whether a magnet has a net moment or is an antiferromagnet in 158 of 184, missed measured ordered moments by 0.3 μB on average, and gave an order to 10 of 11 that really have none. Its competing phases and elements may have used any of our builds. Put on one zero, their energies agreed within 0.13 meV per atom in nine of ten, but about one magnetic run in fifty ended in another state."}, "notes": ["The moments are spins alone, and a site's is that within a sphere whose radius is about 0.4 of its atom's shortest bond.", "In our tests on five chlorides and bromides, the gap in r²SCAN with a U was up to 1.5 eV too narrow. We have tested no fluoride, whose gap may be several eV too narrow.", "With a U, an order of the d orbitals can distort a crystal far more than it really does."], "caution": "Some of these results are doubtful; see the notes after them.", "values": {"magnetic_order": "ferromagnetic", "kind_of_order_is_decided_in_this_method": false, "net_moment_μB_per_formula_unit": 6.0, "magnetisation_T": 0.25, "site_moments_μB": {"V": 1.51}, "list_of_orders": [{"order": "parallel spins", "energy_meV_per_magnetic_atom": 0}, {"order": "spins opposed in none of the V–V pairs at 3.69 Å and all at 6.28 Å", "energy_meV_per_magnetic_atom": 0.0}, {"order": "spins opposed in 1/3 of the V–V pairs at 3.69 Å and 1/6 at 6.28 Å", "energy_meV_per_magnetic_atom": 1.6}, {"order": "spins opposed in 1/3 of the V–V pairs at 3.69 Å and 1/3 at 6.28 Å", "energy_meV_per_magnetic_atom": 1.6}]}, "structure": {"cell": {"a": 7.374, "c": 17.724}, "sites": [["Cs", "6c", 0, 0, 0.3696], ["Li", "3a", 0, 0, 0], ["V", "9d", 0.5, 0, 0.5], ["F", "18f", 0.0683, 0.5283, 0.603], ["F", "18f", 0.074, 0.5419, 0.8547]], "relaxed_in": "r²SCAN+U (U = 1 eV on V)", "starting_structure": "a calculated one from the Materials Project"}, "ground_state": {"method": "r²SCAN+U", "program": "dft", "energy_above_hull_meV_per_atom": 0}, "notes_on_the_results": {"notes": ["By their coarse meshes of k-points, the list's energies can be several meV off.", "The crystal's structure is within 0.1 Å of space group R-3m.", "The crystal's relaxation began in space group R-3m with 18 atoms in the primitive cell, and didn't keep that symmetry.", "The magnetic order is undecided, since the lowest states are too close to rank with confidence. One of them has opposed spins and no net moment, and the values are for another.", "This is the lowest state found from nine collinear starts. The list's distances and energies, per V, are from rougher runs with fewer k-points, on the structure relaxed from parallel spins. With the full k-points, and relaxed only where that promised a gain, the best other state lies within 0.1 meV per V of it. In the rougher runs, an opposed order at +3.0 meV per V has a gap in r²SCAN+U that is 0.11 eV wider than parallel spins'. The list leaves out further states, from +2.9 up.", "The electrons with a U may settle in several states, and this is the lowest that a search found in this cell. The orbitals with a U have less symmetry than the starting structure, and the atoms were free to follow."]}}